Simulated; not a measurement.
{"title": "Selective deposition: the packing of a layer of BuPO₃H₂ [butylphosphonic acid] on AlN(0001), with NH₂ on three in four of the top Al atoms and NH₃ on the rest", "series": [{"series": "Selective deposition: a layer of BuPO₃H₂ [butylphosphonic acid] on each surface", "what_changes": "the surface"}, {"series": "Selective deposition: a layer of each inhibitor on AlN(0001), with NH₂ on three in four of the top Al atoms and NH₃ on the rest", "what_changes": "the inhibitor"}], "layer": "a layer of PC₄H₁₀O₃ and H from BuPO₃H₂", "equation": "BuPO₃H₂ → PC₄H₁₀O₃* + H*", "notation": "A star marks what is bound to the surface. The bonds to the face that are named or listed are only those of each molecule's largest fragment.", "method": {"slab": "The slab was cut from the bulk crystal, with 4 bilayers, and H on three in four of the back's N atoms, which fills its bands. The lowest 2 bilayers and those H are held. The best arrangements from annealing with the learned potential PET-MAD-S were at most 0.01 eV lower in DFT. For this record DFT relaxed all but the 57 held atoms of the slab's 144 (Al₄₈N₆₀H₃₆), in a periodic cell of 10.75 by 10.75 Å at 120° (1.00 nm²) that is 32.5 Å high.", "dft": "Plane-wave PAW DFT, with a cutoff of 540 eV (around which the plane waves fade out), the Γ point alone, Gaussian smearing of 0.01 eV and a dipole correction. Each gas is one molecule in a box, at the same cutoff. Structures were converged on r²SCAN+rVV10's own forces, nearly always to 0.04 eV/Å, and to 0.1 unless a doubt says otherwise, by our optimiser, in which a learned potential only chooses the next point. Each energy is then a single point with a search for lower electronic states, magnetic ones included. The values in HSE06-D3(BJ), optB88-vdW, rev-vdW-DF2 and ωB97M-V are such single points on r²SCAN+rVV10's structures, and not those methods' own minima or saddles.", "form": "Its form is the product of a first reaction on the clean face: a reaction in which its O–H bond parts.", "search": "Molecules were added one at a time, from 405 starts in all, which the potential PET-MAD (PET-MAD-S 1.6, learned from r²SCAN without spin), with D3(BJ) added, relaxed and ranked. In that search each took the lowest site that was left, and the earlier ones kept theirs, though DFT may have preferred other sites at each coverage. The best were also annealed from 450 K with a second learned potential. At each listed coverage DFT took a few steps from the best few of each search, and relaxed the lowest. A lower packing may exist."}, "known_errors": ["This method's transition states missed our check against measurements: r²SCAN+rVV10 put 18 of 19, mostly of small molecules on silicon and metals, lower against the gas than experiments do, and was off by 0.38 eV on average (76% of their mean size, or 3.7 decades in a rate at 250 °C), and rev-vdW-DF2 by 0.30 eV (59%). A second check judged r²SCAN+rVV10's mean errors by pass marks that we fixed beforehand. Its measurements are mostly of small molecules, and its desorptions mostly of weakly bound ones, near 200 K. The 55 free-energy barriers to desorption from metals were 22% off, mostly too high, which passes, but is no better than guessing one value for all (rev-vdW-DF2 was 30% off, mostly too low, and misses). Without Au and Ag r²SCAN+rVV10's error is 32%, which would miss. The 31 on bare oxides and graphite were 18% off, which passes (rev-vdW-DF2 was 29% off, and misses). The 20 prefactors of desorption were 1.5 decades off, mostly too high, which only just passes, but is no better than guessing one value for all. The 16 free-energy barriers to a first reaction on metals were 26% off, mostly too low, which misses (rev-vdW-DF2 was 26% off, mostly too low, and misses). The 14 free-energy barriers to a layer's decomposition on metals were 51% off, mostly too high, which misses, and is no better than guessing one value for all (rev-vdW-DF2 was 50% off, and misses). The worst was four times too high, in a perfect layer that left its fragments no free site, and 3 more layers gave no value. The 10 chances that a precursor reacts at a collision were 4.2 decades off, too high in 8, which misses, and is no better than guessing one value for all (rev-vdW-DF2 was 4.0 decades off, too high in 8, and misses). About half of those references are our estimates from the dose that saturates a face, whereas the calculation is for its best site. The 12 chances that H₂ or CH₄ reacts at a collision with a metal were 1.6 decades off, too high in 12, which passes (rev-vdW-DF2 was 1.0 decades off, too high in 10, and passes). The 43 full layers' densities were 27% off, which misses. On metals the outcome was right for 42 of 43 molecules that react on heating, and 18 of 27 that leave whole, which misses. Another 5 of its slowest cases hadn't ended. No rate was checked for a precursor of Mo, Ru or Hf, on a native oxide, or for any precursor on a layer.", "Of 30 random early layers that were searched again, twice as hard and from another seed, 28 (nine on conductors) were compared in r²SCAN+rVV10, as the other two had since been given another form. The full layer's count changed in 10 (36%), by one molecule in seven and by two in three, so its density is rough. At the same coverage the mean energy of adding moved by 0.05 eV on average (4% of its mean size), either way. The first molecule's moved by over 0.1 eV in five, and by 0.69 eV (32%) at most.", "The slab is undoped, so the field of the crystal's spontaneous polarisation isn't screened by carriers. Its lowest empty level lies at its back, which narrows its gap and can take an adsorbate's electron.", "Every molecule takes one form, that of the first on the clean face, and counts only if it lies about as close to the face as that. Later reactions, such as further bonds to the face or cross-links, are left out, as are the barriers to adding each molecule. The cell holds a whole number of molecules, so the density comes in steps of 1.00 per nm². A real layer has disorder and gaps that so small a cell can't show.", "Energies are electronic ones, extrapolated to no smearing, with no zero-point, thermal or entropy terms and no spin–orbit coupling. They hold for this slab and coverage, and the slab's size wasn't varied for this case.", "These are calculated steps on ideal slabs, and no forecast of whether or where a film grows, even where the methods agree. A rule that we built on such steps called 22 of 50 published cases of selective deposition rightly (44%), where always saying “no selectivity” gets 25."], "coverages": {"about": "An energy of adding is the equation's, for each molecule that was added since the row before, and is negative where that is favourable. Heights are those of each molecule's top atom above the clean face's four highest heavy atoms. The hidden share and the widest opening (a circle's diameter) are of the molecules' van der Waals spheres, seen from straight above. The spacing is the mean distance to the nearest molecule's foot. Charges are Bader's, for each molecule's largest fragment. All but the energies are r²SCAN+rVV10's.", "in_order": [{"molecules": 0, "per_nm2": 0.0, "protons_on_the_face": {"N–H": 27}, "dipole_e_Å": -0.85, "levels_from_the_vacuum_eV": {"highest_filled": -5.23, "lowest_empty": -2.34}}, {"molecules": 1, "per_nm2": 1.0, "energy_of_adding_eV": {"r²SCAN+rVV10": -1.61, "rev-vdW-DF2": -1.46, "optB88-vdW": -1.66, "HSE06-D3(BJ)": -1.65, "ωB97M-V": -1.53}, "bonds_to_the_face": "none", "hydrogen_bonds": {"the face's N–H to its O": {"for_each_molecule": 6.0, "mean_Å": 2.01}}, "heights_Å": [4.9], "spacing_Å": 10.8, "hidden_share": 0.4, "widest_opening_Å": 5.7, "charge_e": -0.83, "protons_on_the_face": {"N–H": 28}, "dipole_e_Å": -1.24, "levels_from_the_vacuum_eV": {"highest_filled": -5.71, "lowest_empty": -3.04}}, {"molecules": 2, "per_nm2": 2.0, "bonds_to_the_face": "none", "hydrogen_bonds": {"the face's N–H to its O": {"for_each_molecule": 4.5, "mean_Å": 1.87}}, "heights_Å": [5.1, 6.2], "spacing_Å": 4.2, "hidden_share": 0.72, "widest_opening_Å": 2.5, "charge_e": -0.81, "protons_on_the_face": {"N–H": 29}, "dipole_e_Å": -1.84, "levels_from_the_vacuum_eV": {"highest_filled": -6.43, "lowest_empty": -4.12}}, {"molecules": 3, "per_nm2": 3.0, "bonds_to_the_face": "none", "hydrogen_bonds": {"the face's N–H to its O": {"for_each_molecule": 4.0, "mean_Å": 1.84}}, "heights_Å": [5.1, 7.0, 7.3], "spacing_Å": 3.9, "hidden_share": 0.95, "widest_opening_Å": 1.6, "charge_e": -0.79, "protons_on_the_face": {"N–H": 30}, "dipole_e_Å": -2.02, "levels_from_the_vacuum_eV": {"highest_filled": -6.49, "lowest_empty": -4.45}}, {"molecules": 4, "per_nm2": 4.0, "is": "the full layer", "bonds_to_the_face": "none", "hydrogen_bonds": {"the face's N–H to its O": {"for_each_molecule": 2.8, "mean_Å": 1.83}}, "formulas_after_protons_moved": {"PC₄H₁₀O₃": 3, "PC₄H₁₁O₃": 1}, "heights_Å": [7.1, 8.3, 8.4, 9.1], "spacing_Å": 4.4, "hidden_share": 0.98, "widest_opening_Å": 0.9, "charge_e": -0.61, "protons_on_the_face": {"N–H": 30}, "dipole_e_Å": -1.93, "levels_from_the_vacuum_eV": {"highest_filled": -6.2, "lowest_empty": -4.28}}, {"molecules": 5, "per_nm2": 5.0, "is": "one more than the full layer", "bonds_to_the_face": "none", "hydrogen_bonds": {"the face's N–H to its O": {"for_each_molecule": 3.0, "mean_Å": 1.77}}, "formulas_after_protons_moved": {"PC₄H₁₁O₃": 2, "PC₄H₁₀O₃": 2, "PC₄H₉O₃": 1}, "heights_Å": [8.7, 8.8, 8.9, 9.0, 9.1], "spacing_Å": 3.4, "hidden_share": 0.99, "widest_opening_Å": 0.3, "charge_e": -0.63, "protons_on_the_face": {"N–H": 31}, "dipole_e_Å": -2.11, "levels_from_the_vacuum_eV": {"highest_filled": -6.52, "lowest_empty": -4.61}}]}, "full_layer": {"criterion": "By our own criterion the layer is full once further molecules would each gain over 0.5 eV less than the first, on average. That is the least limit that we use.", "molecules": 4, "per_nm2": 4.0, "count_by_each_method_among_the_listed_coverages": {"r²SCAN+rVV10": 4, "rev-vdW-DF2": 4, "optB88-vdW": 4, "HSE06-D3(BJ)": 4, "ωB97M-V": 4}}, "values": [{"quantity": "the energy of adding the first molecule", "eV": {"r²SCAN+rVV10": -1.61, "rev-vdW-DF2": -1.46, "optB88-vdW": -1.66, "HSE06-D3(BJ)": -1.65, "ωB97M-V": -1.53}, "agreement": "The slab's 5 methods with dispersion agree on the sign, and span 0.20 eV, or 12% of r²SCAN+rVV10's value."}, {"quantity": "the mean energy of adding a molecule, up to the full layer", "eV": {"r²SCAN+rVV10": -1.64, "rev-vdW-DF2": -1.53, "optB88-vdW": -1.77, "HSE06-D3(BJ)": -1.67, "ωB97M-V": -1.56}, "agreement": "The slab's 5 methods with dispersion agree on the sign, and span 0.24 eV, or 15% of r²SCAN+rVV10's value."}], "structure": {"about": "The full layer as r²SCAN+rVV10 relaxed it, in Å, without the hydrogens on carbon. The vacuum lies along +z.", "cell_in_the_plane": [[10.75, 0.0], [-5.38, 9.31]], "molecules": ["C -3.19 11.35 24.28; C -1.99 12.16 23.82; C -1.50 11.74 22.44; C -0.26 12.51 22.00; P 0.14 12.35 20.25; O 0.27 10.91 19.80; O -1.12 12.95 19.49; O 1.39 13.16 19.93; H -4.24 10.74 20.18; H 2.40 0.84 17.35", "C -1.40 4.15 25.16; C -0.75 4.59 23.86; C -1.12 3.68 22.69; C -0.47 4.12 21.38; P -0.54 2.87 20.10; O 0.22 1.61 20.62; O -2.00 2.42 19.87; O 0.11 3.38 18.83; H -2.86 3.10 19.93; H 1.30 2.99 17.67", "C 5.43 -0.83 24.60; C 6.49 -0.48 23.57; C 6.71 -1.60 22.56; C 7.61 -1.17 21.40; P 7.66 -2.32 20.02; O 8.19 -3.68 20.36; O 6.10 -2.48 19.59; O 8.37 -1.61 18.86; H 5.51 -1.74 19.88; H 3.77 4.44 19.86", "C 5.40 6.86 23.17; C 6.89 6.55 23.16; C 7.59 6.94 21.85; C 7.37 8.40 21.47; P 8.22 8.89 19.97; O 7.82 10.30 19.56; O 9.78 8.86 20.30; O 7.94 7.85 18.91; H 10.27 9.79 20.14; H 7.15 0.92 17.38"], "atoms_of_the_face_that_they_are_bonded_to": "N 1.77 0.17 16.91; N 1.94 3.30 16.92; N 7.15 -0.04 16.99"}, "notes_on_the_results": {"doubts": ["By r²SCAN+rVV10 this form wouldn't be taken up in 100 s at 100 Pa and then stay for a second, between 100 and 300 °C, so the layer may not form."]}, "run_times": ["search for a layer's packing with the learned potential PET-MAD and D3(BJ), 6 runs (163 to 258 atoms): 505 to 2,130 s each on 32 vCPUs (AMD EPYC, Intel Xeon).", "r²SCAN+rVV10 relaxation, with the learned potential PET-MAD choosing the steps, 3 runs (144 to 201 atoms): 27 to 274 s each on 16 vCPUs (AMD EPYC, Intel Xeon).", "r²SCAN+rVV10 single point, with a search for lower electronic states, 8 runs (144 to 239 atoms): 73 to 136 s each on 16 vCPUs (AMD EPYC, Intel Xeon).", "anneals by molecular dynamics, and relaxations with a learned potential, and not DFT, 5 runs (163 to 239 atoms): 127 to 175 s each on one shared H100.", "r²SCAN+rVV10 start of a relaxation, with the learned potential PET-MAD choosing the steps, 25 runs (163 to 239 atoms): 43 to 254 s each on 16 vCPUs (AMD EPYC, Intel Xeon).", "r²SCAN+rVV10 relaxation of a molecule in the DFT code, with the learned potential PET-MAD choosing the steps (19 atoms): 40 s on 8 vCPUs (AMD EPYC).", "r²SCAN+rVV10 single point of a molecule in the DFT code, with a search for lower electronic states (19 atoms): 58 s on 8 vCPUs (AMD EPYC).", "search for a layer's weakest molecule with the learned potential PET-MAD and D3(BJ) (220 atoms): 245 s on 16 vCPUs (AMD EPYC).", "rev-vdW-DF2 single point, with a search for lower electronic states, 7 runs (144 to 239 atoms): 49 to 200 s each on 16 vCPUs (AMD EPYC, Intel Xeon).", "optB88-vdW single point, with a search for lower electronic states, 7 runs (144 to 239 atoms): 53 to 186 s each on 16 vCPUs (AMD EPYC, Intel Xeon).", "HSE06-D3(BJ) single point, with a search for lower electronic states, 7 runs (144 to 239 atoms): 13 to 15 s each on one H200.", "ωB97M-V single point, with a search for lower electronic states, 7 runs (144 to 239 atoms): 23 to 35 s each on one H200.", "rev-vdW-DF2 single point of a molecule in the DFT code, with a search for lower electronic states (19 atoms): 37 s on 8 vCPUs (AMD EPYC).", "optB88-vdW single point of a molecule in the DFT code, with a search for lower electronic states (19 atoms): 42 s on 8 vCPUs (AMD EPYC).", "HSE06-D3(BJ) single point of a molecule in the DFT code, with a search for lower electronic states (19 atoms): 9 s on one H200.", "ωB97M-V single point of a molecule in the DFT code, with a search for lower electronic states (19 atoms): 14 s on one H200."]}